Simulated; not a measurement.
{"formula": "Sc5InAl2", "space_group": "I4/mcm", "property": "a calculation that gave no result", "of": {"calculation": "magnetocrystalline anisotropy", "settings": {"functional": "r2SCAN", "self-consistent": false}}, "method": {"name": "magnetocrystalline anisotropy, for the crystal as relaxed in r²SCAN", "program": "dft"}, "caution": "The crystal's structure or ground state is in some doubt; see the notes after the results.", "structure": {"cell": {"a": 7.456, "c": 12.936}, "sites": [["Sc", "4c", 0, 0, 0], ["Sc", "16l", 0.1638, 0.6638, 0.1468], ["In", "4a", 0, 0, 0.25], ["Al", "8h", 0.372, 0.872, 0]], "relaxed_in": "r²SCAN", "starting_structure": "a calculated one from the Alexandria database"}, "ground_state": {"method": "r²SCAN", "program": "dft", "energy_above_hull_meV_per_atom": 46, "magnetic_order": "ferromagnetic", "kind_of_order_is_decided_in_this_method": false}, "notes_on_the_results": {"notes": ["The anisotropy is not settled, since the spins' response to spin–orbit coupling could not be solved.", "The remaining notes are on the crystal's structure and ground state.", "The magnetic order is undecided, since a rougher run with opposed spins, which are slight within the atomic spheres, ended near or below parallel spins and wasn't followed up. DFT often gives a metal weak moments that the real one lacks, so this one's may not be real."]}, "run_times": {"this_calculation": ["r²SCAN single point with force-theorem magnetic anisotropy, stopped by an error (16 atoms, 5×5×5 k-mesh, spin-polarised): 41 s on 16 vCPUs (AMD EPYC)."]}}